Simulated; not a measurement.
{"series": "On CdF₂(111), one Cd atom takes one hfac after another", "what_changes": "their number", "about": "These values are gathered from the members' own records, and the series may have further members that aren't given here. A pair of members is compared in the methods that have both. The methods disagree on it if two put it in opposite orders, each by more than any stated margin, and it's otherwise too close to tell if one is within that margin. Signs are counted likewise. A percentage is null where the mean size is within the margin. Agreement between methods doesn't show that they're right.", "quantities": [{"quantity": "the energy to take up the last ligand from its acid, in eV", "methods_and_checks": ["A model of a step in thermal atomic layer etching. Materials and reagents are varied systematically, so this pair needn't be a known or workable etch. Each value is the energy of its equation's right side less the left, so a large positive one is a very unfavourable step. What isn't in square brackets is a gas. Each gas is the one written molecule, though some would condense or form dimers, as those of Al and Ga do strongly. Plane-wave PAW DFT, with no zero-point terms. Learned potentials proposed the structures, r²SCAN+rVV10 converged them, and any other method is a single point on those. RPBE has no dispersion term, so can put a state that dispersion binds, as it does a large adsorbed molecule, far too high. This sort missed our check against the temperatures at which chlorosilanes and TiCl₄ begin to etch fluoride powders, which tests only an order. Over 17 cases, the energy of an atom's whole removal from one flat face in r²SCAN+rVV10 put 28 of 38 like pairs (74%) in the measured order, where the mark was 75% and chance gives 50%. Those cases rest on seven slabs, and no other ligand or sort of surface was tested. With two or more ligands on the atom, one search alone can miss a far lower form. "], "members": [{"member": "1", "note": "[surface] + Hhfac → [Cd with 1 hfac] + HF. hfac is hexafluoroacetylacetonate.", "r²SCAN+rVV10": -0.1, "HSE06-D3(BJ)": -0.06, "rev-vdW-DF2": 0.13, "RPBE": 0.86, "ωB97M-V": -0.09}, {"member": "2", "note": "[Cd with 1 hfac] + Hhfac → [Cd with 2 hfac] + HF. hfac is hexafluoroacetylacetonate.", "r²SCAN+rVV10": -0.39, "HSE06-D3(BJ)": -0.06, "rev-vdW-DF2": 0.03, "RPBE": 1.65, "ωB97M-V": -0.38}], "agreement": {"margin": 0.03, "all methods but RPBE": {"on_each_member's_sign": {"agree": 0, "disagree": 1, "too_close_to_tell": 1}, "on_each_pair's_order": {"agree": 0, "disagree": 0, "too_close_to_tell": 1}}, "all methods": {"on_each_member's_sign": {"agree": 0, "disagree": 2}, "on_each_pair's_order": {"agree": 0, "disagree": 1}}, "HSE06-D3(BJ) against r²SCAN+rVV10": {"on_each_member's_sign": {"agree": 2, "disagree": 0}, "on_each_pair's_order": {"agree": 0, "disagree": 0, "too_close_to_tell": 1}, "mean_difference": 0.185, "mean_absolute_difference_as_percent_of_the_mean_size": 75.5, "mean_absolute_difference_in_changes_between_members_as_percent_of_their_mean_size": 100.0}, "rev-vdW-DF2 against r²SCAN+rVV10": {"on_each_member's_sign": {"agree": 0, "disagree": 1, "too_close_to_tell": 1}, "on_each_pair's_order": {"agree": 1, "disagree": 0}, "mean_difference": 0.325, "mean_absolute_difference_as_percent_of_the_mean_size": 132.7, "mean_absolute_difference_in_changes_between_members_as_percent_of_their_mean_size": 65.5}, "ωB97M-V against r²SCAN+rVV10": {"on_each_member's_sign": {"agree": 2, "disagree": 0}, "on_each_pair's_order": {"agree": 1, "disagree": 0}, "mean_difference": 0.01, "mean_absolute_difference_as_percent_of_the_mean_size": 4.1, "mean_absolute_difference_in_changes_between_members_as_percent_of_their_mean_size": 0.0}, "RPBE against r²SCAN+rVV10": {"on_each_member's_sign": {"agree": 0, "disagree": 2}, "on_each_pair's_order": {"agree": 0, "disagree": 1}, "mean_difference": 1.5, "mean_absolute_difference_as_percent_of_the_mean_size": 612.2, "mean_absolute_difference_in_changes_between_members_as_percent_of_their_mean_size": 372.4}}}, {"quantity": "the energy for the atom to leave with its ligands, in eV", "methods_and_checks": ["A model of a step in thermal atomic layer etching. Materials and reagents are varied systematically, so this pair needn't be a known or workable etch. Each value is the energy of its equation's right side less the left, so a large positive one is a very unfavourable step. What isn't in square brackets is a gas. Each gas is the one written molecule, though some would condense or form dimers, as those of Al and Ga do strongly. Plane-wave PAW DFT, with no zero-point terms. Learned potentials proposed the structures, r²SCAN+rVV10 converged them, and any other method is a single point on those. RPBE has no dispersion term, so can put a state that dispersion binds, as it does a large adsorbed molecule, far too high. This sort missed our check against the temperatures at which chlorosilanes and TiCl₄ begin to etch fluoride powders, which tests only an order. Over 17 cases, the energy of an atom's whole removal from one flat face in r²SCAN+rVV10 put 28 of 38 like pairs (74%) in the measured order, where the mark was 75% and chance gives 50%. Those cases rest on seven slabs, and no other ligand or sort of surface was tested. With two or more ligands on the atom, one search alone can miss a far lower form. "], "members": [{"member": "1", "note": "[Cd with 1 hfac] → [vacancy] + CdF(hfac).", "r²SCAN+rVV10": 4.43, "HSE06-D3(BJ)": 3.82, "rev-vdW-DF2": 3.36, "RPBE": 1.35, "ωB97M-V": 4.31}, {"member": "2", "note": "[Cd with 2 hfac] → [vacancy] + Cd(hfac)₂.", "r²SCAN+rVV10": 4.1, "HSE06-D3(BJ)": 3.17, "rev-vdW-DF2": 2.77, "RPBE": -0.72, "ωB97M-V": 3.95}], "agreement": {"margin": 0.03, "all methods but RPBE": {"on_each_member's_sign": {"agree": 2, "disagree": 0}, "on_each_pair's_order": {"agree": 1, "disagree": 0}}, "all methods": {"on_each_member's_sign": {"agree": 1, "disagree": 1}, "on_each_pair's_order": {"agree": 1, "disagree": 0}}, "HSE06-D3(BJ) against r²SCAN+rVV10": {"on_each_member's_sign": {"agree": 2, "disagree": 0}, "on_each_pair's_order": {"agree": 1, "disagree": 0}, "mean_difference": -0.77, "mean_absolute_difference_as_percent_of_the_mean_size": 18.1, "mean_absolute_difference_in_changes_between_members_as_percent_of_their_mean_size": 97.0}, "rev-vdW-DF2 against r²SCAN+rVV10": {"on_each_member's_sign": {"agree": 2, "disagree": 0}, "on_each_pair's_order": {"agree": 1, "disagree": 0}, "mean_difference": -1.2, "mean_absolute_difference_as_percent_of_the_mean_size": 28.1, "mean_absolute_difference_in_changes_between_members_as_percent_of_their_mean_size": 78.8}, "ωB97M-V against r²SCAN+rVV10": {"on_each_member's_sign": {"agree": 2, "disagree": 0}, "on_each_pair's_order": {"agree": 1, "disagree": 0}, "mean_difference": -0.135, "mean_absolute_difference_as_percent_of_the_mean_size": 3.2, "mean_absolute_difference_in_changes_between_members_as_percent_of_their_mean_size": 9.1}, "RPBE against r²SCAN+rVV10": {"on_each_member's_sign": {"agree": 1, "disagree": 1}, "on_each_pair's_order": {"agree": 1, "disagree": 0}, "mean_difference": -3.95, "mean_absolute_difference_as_percent_of_the_mean_size": 92.6, "mean_absolute_difference_in_changes_between_members_as_percent_of_their_mean_size": 527.3}}}, {"quantity": "the energy of the whole removal from this site, in eV", "methods_and_checks": ["A model of a step in thermal atomic layer etching. Materials and reagents are varied systematically, so this pair needn't be a known or workable etch. Each value is the energy of its equation's right side less the left, so a large positive one is a very unfavourable step. What isn't in square brackets is a gas. Each gas is the one written molecule, though some would condense or form dimers, as those of Al and Ga do strongly. Plane-wave PAW DFT, with no zero-point terms. Learned potentials proposed the structures, r²SCAN+rVV10 converged them, and any other method is a single point on those. RPBE has no dispersion term, so can put a state that dispersion binds, as it does a large adsorbed molecule, far too high. This sort missed our check against the temperatures at which chlorosilanes and TiCl₄ begin to etch fluoride powders, which tests only an order. Over 17 cases, the energy of an atom's whole removal from one flat face in r²SCAN+rVV10 put 28 of 38 like pairs (74%) in the measured order, where the mark was 75% and chance gives 50%. Those cases rest on seven slabs, and no other ligand or sort of surface was tested. With two or more ligands on the atom, one search alone can miss a far lower form. "], "members": [{"member": "1", "note": "[surface] + Hhfac → [vacancy] + CdF(hfac) + HF.", "r²SCAN+rVV10": 4.33, "HSE06-D3(BJ)": 3.76, "rev-vdW-DF2": 3.48, "RPBE": 2.21, "ωB97M-V": 4.22}, {"member": "2", "note": "[surface] + 2 Hhfac → [vacancy] + Cd(hfac)₂ + 2 HF.", "r²SCAN+rVV10": 3.61, "HSE06-D3(BJ)": 3.05, "rev-vdW-DF2": 2.92, "RPBE": 1.79, "ωB97M-V": 3.48}], "agreement": {"margin": 0.03, "all methods but RPBE": {"on_each_member's_sign": {"agree": 2, "disagree": 0}, "on_each_pair's_order": {"agree": 1, "disagree": 0}}, "all methods": {"on_each_member's_sign": {"agree": 2, "disagree": 0}, "on_each_pair's_order": {"agree": 1, "disagree": 0}}, "HSE06-D3(BJ) against r²SCAN+rVV10": {"on_each_member's_sign": {"agree": 2, "disagree": 0}, "on_each_pair's_order": {"agree": 1, "disagree": 0}, "mean_difference": -0.565, "mean_absolute_difference_as_percent_of_the_mean_size": 14.2, "mean_absolute_difference_in_changes_between_members_as_percent_of_their_mean_size": 1.4}, "rev-vdW-DF2 against r²SCAN+rVV10": {"on_each_member's_sign": {"agree": 2, "disagree": 0}, "on_each_pair's_order": {"agree": 1, "disagree": 0}, "mean_difference": -0.77, "mean_absolute_difference_as_percent_of_the_mean_size": 19.4, "mean_absolute_difference_in_changes_between_members_as_percent_of_their_mean_size": 22.2}, "ωB97M-V against r²SCAN+rVV10": {"on_each_member's_sign": {"agree": 2, "disagree": 0}, "on_each_pair's_order": {"agree": 1, "disagree": 0}, "mean_difference": -0.12, "mean_absolute_difference_as_percent_of_the_mean_size": 3.0, "mean_absolute_difference_in_changes_between_members_as_percent_of_their_mean_size": 2.8}, "RPBE against r²SCAN+rVV10": {"on_each_member's_sign": {"agree": 2, "disagree": 0}, "on_each_pair's_order": {"agree": 1, "disagree": 0}, "mean_difference": -1.97, "mean_absolute_difference_as_percent_of_the_mean_size": 49.6, "mean_absolute_difference_in_changes_between_members_as_percent_of_their_mean_size": 41.7}}}, {"quantity": "the energy of the whole removal from the bulk crystal, in eV", "methods_and_checks": ["A model of a step in thermal atomic layer etching. Materials and reagents are varied systematically, so this pair needn't be a known or workable etch. Each value is the energy of its equation's right side less the left, so a large positive one is a very unfavourable step. What isn't in square brackets is a gas. Each gas is the one written molecule, though some would condense or form dimers, as those of Al and Ga do strongly. Plane-wave PAW DFT, with no zero-point terms. Learned potentials proposed the structures, r²SCAN+rVV10 converged them, and any other method is a single point on those. RPBE has no dispersion term, so can put a state that dispersion binds, as it does a large adsorbed molecule, far too high. This sort missed our check against the temperatures at which chlorosilanes and TiCl₄ begin to etch fluoride powders, which tests only an order. Over 17 cases, the energy of an atom's whole removal from one flat face in r²SCAN+rVV10 put 28 of 38 like pairs (74%) in the measured order, where the mark was 75% and chance gives 50%. Those cases rest on seven slabs, and no other ligand or sort of surface was tested. With two or more ligands on the atom, one search alone can miss a far lower form. "], "members": [{"member": "1", "note": "[Cd's share of the crystal] + Hhfac → CdF(hfac) + HF.", "r²SCAN+rVV10": 2.86, "HSE06-D3(BJ)": 2.49, "rev-vdW-DF2": 2.23, "RPBE": 1.3, "ωB97M-V": 2.7}, {"member": "2", "note": "[Cd's share of the crystal] + 2 Hhfac → Cd(hfac)₂ + 2 HF.", "r²SCAN+rVV10": 2.14, "HSE06-D3(BJ)": 1.78, "rev-vdW-DF2": 1.67, "RPBE": 0.88, "ωB97M-V": 1.97}], "agreement": {"margin": 0.03, "all methods but RPBE": {"on_each_member's_sign": {"agree": 2, "disagree": 0}, "on_each_pair's_order": {"agree": 1, "disagree": 0}}, "all methods": {"on_each_member's_sign": {"agree": 2, "disagree": 0}, "on_each_pair's_order": {"agree": 1, "disagree": 0}}, "HSE06-D3(BJ) against r²SCAN+rVV10": {"on_each_member's_sign": {"agree": 2, "disagree": 0}, "on_each_pair's_order": {"agree": 1, "disagree": 0}, "mean_difference": -0.365, "mean_absolute_difference_as_percent_of_the_mean_size": 14.6, "mean_absolute_difference_in_changes_between_members_as_percent_of_their_mean_size": 1.4}, "rev-vdW-DF2 against r²SCAN+rVV10": {"on_each_member's_sign": {"agree": 2, "disagree": 0}, "on_each_pair's_order": {"agree": 1, "disagree": 0}, "mean_difference": -0.55, "mean_absolute_difference_as_percent_of_the_mean_size": 22.0, "mean_absolute_difference_in_changes_between_members_as_percent_of_their_mean_size": 22.2}, "ωB97M-V against r²SCAN+rVV10": {"on_each_member's_sign": {"agree": 2, "disagree": 0}, "on_each_pair's_order": {"agree": 1, "disagree": 0}, "mean_difference": -0.165, "mean_absolute_difference_as_percent_of_the_mean_size": 6.6, "mean_absolute_difference_in_changes_between_members_as_percent_of_their_mean_size": 1.4}, "RPBE against r²SCAN+rVV10": {"on_each_member's_sign": {"agree": 2, "disagree": 0}, "on_each_pair's_order": {"agree": 1, "disagree": 0}, "mean_difference": -1.41, "mean_absolute_difference_as_percent_of_the_mean_size": 56.4, "mean_absolute_difference_in_changes_between_members_as_percent_of_their_mean_size": 41.7}}}]}